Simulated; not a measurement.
{"formula": "Sc4Pt3Ge", "space_group": "R-3m", "property": "orbital make-up of the electronic states", "method": {"name": "r²SCAN, with Löwdin's projections of the states", "program": "our DFT code", "known_error": "In our tests on 61 crystals, our DFT code and VASP agreed within 0.05 eV on a centre and 1 point on a share nine times in ten, but another choice of orbitals often changes a share by 10 to 60% of itself, and typically moves a centre by 0.1 eV, or by 0.3 for an early metal's d and 0.7 for a metal's p."}, "notes": ["Our DFT code projects the states on free atoms' orbitals, made orthogonal by Löwdin's method, and our own script averages over energy, so counts and shares are approximate.", "A shell's centre is the mean energy of the middle 80% of its filled states, over all its element's atoms, and its marks are the means around their 10% and 90% points. Its count includes its share of the bonds, so a formally empty shell has one too.", "Energies are from the Fermi level, and states are counted down to −12 eV, or −17 for Sc 3d, Ge 4s and Ge 4p. A shell may have gaps between its marks, so its centre is a mean and needn't be a level. Weight in a distant band can pull a mark far out, and the centre too.", "Densities of states are of both spins, and are converged to about 5%, except beside narrow peaks and in dips. Those at the Fermi level are averaged over about 0.1 eV, so beside a steep edge they take in its tail.", "The rest of the states lies in shells that aren't named, such as most elements' outer s, or in no orbital, as between the atoms. Most metals' empty p shells aren't projected on, so their neighbours' counts and shares take in part of that weight.", "The d shell of Sc is wide enough to take in part of the neighbours' states, so its weight in the filled states and at the Fermi level can be too high.", "These states are calculated without spin–orbit coupling, which would split Pt 5d."], "structure": {"cell": {"a": 4.669, "c": 22.881}, "sites": [["Sc", "6c", 0, 0, 0.1224], ["Sc", "6c", 0, 0, 0.3731], ["Pt", "3a", 0, 0, 0], ["Pt", "6c", 0, 0, 0.2456], ["Ge", "3b", 0, 0, 0.5]], "relaxed_in": "r²SCAN", "starting_structure": "a calculated one from the Alexandria database"}, "values": {"filled_shells": {"Sc 3d": {"electrons_per_atom": 1.8, "centre_eV": -2.92, "lower_mark_eV": -5.3, "upper_mark_eV": -0.4}, "Pt 5d": {"electrons_per_atom": 9.0, "centre_eV": -3.81, "lower_mark_eV": -4.8, "upper_mark_eV": -2.3}, "Ge 4s": {"electrons_per_atom": 1.5, "centre_eV": -9.04, "lower_mark_eV": -10.0, "upper_mark_eV": -3.7}, "Ge 4p": {"electrons_per_atom": 3.3, "centre_eV": -3.19, "lower_mark_eV": -5.6, "upper_mark_eV": -0.9}}, "states_at_the_fermi_level_per_eV_per_atom": 0.59, "mean_states_per_eV_per_atom_in_ranges_from_the_fermi_level": {"−1.5 to 0 eV": 0.46, "−0.3 to 0 eV": 0.48, "0 to 0.3 eV": 0.61, "0 to 1.5 eV": 1.1}, "shares_at_the_fermi_level_percent": {"Sc 3d": 56, "Pt 5d": 15, "Ge 4p": 6, "Ge 4s": 1, "the rest": 22}, "states_at_the_fermi_level_per_eV_per_atom_of_its_element": {"Sc 3d": 0.65, "Pt 5d": 0.24, "Ge 4s": 0.034, "Ge 4p": 0.27}}, "ground_state": {"method": "r²SCAN", "program": "our DFT code", "energy_above_hull_meV_per_atom": 83, "magnetic_order": "none"}, "notes_on_the_results": {"notes": ["Within 1.5 eV of the Fermi level the density of states, per eV and atom and averaged over about 0.1 eV, is highest (1.95) at +1.25 eV. Within 1.5 eV of the Fermi level it is lowest (0.27) at −0.60 eV."]}, "run_times": {"this_property": ["Our DFT code, r²SCAN single point with density of states (8 atoms, 9×9×9 k-mesh, 17×17×17 k-mesh for the density of states): 30 s on 16 vCPUs (AMD EPYC)."]}}